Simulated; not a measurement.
{"formula": "Ba2CuTeO6", "space_group": "C2/m", "property": "the optical frequencies, with the atoms that move in each", "method": {"name": "lattice dynamics at Γ, starting from the crystal as relaxed in revPBE", "program": "our DFT code", "run_in": "revPBE", "as_run": ["Our DFT code calculated the vibrations at Γ by perturbation theory in revPBE, for the relaxed crystal, in its magnetic order and averaged over that order's domains."], "in_general": "The harmonic frequencies at the zone centre of the primitive cell are calculated in the ground state's own method and magnetic order, for a metal or an insulator. They leave out the longitudinal shift, anharmonicity and the rest of the zone, so they can't show that a crystal is stable. Against 15 or more crystals' measurements, r²SCAN's and HSE06's highest frequency was typically 2 or 3% off, more if soft. Our DFT code gives the force constants, or VASP the forces on displaced atoms, from which our own scripts take them. The scripts impose the crystal's symmetry and the acoustic sum rule, and find the modes."}, "notes": ["Our DFT code calculated the vibrations at Γ by perturbation theory in revPBE, for the relaxed crystal, in its magnetic order and averaged over that order's domains."], "values": {"lowest_optical_vibration_at_Γ_in_cm⁻¹": 38, "highest_vibration_at_Γ_without_the_longitudinal_shift_in_cm⁻¹": 622}, "structure": {"cell": {"a": 11.056, "b": 5.75, "c": 10.281, "beta": 104.75}, "sites": [["Ba", "4i", 0.1362, 0, 0.398], ["Ba", "4i", 0.2773, 0, 0.855], ["Cu", "4i", 0.4226, 0, 0.2127], ["Te", "2a", 0, 0, 0], ["Te", "2d", 0, 0.5, 0.5], ["O", "4i", 0.1452, 0, 0.1518], ["O", "4i", 0.3585, 0, 0.5846], ["O", "8j", 0.0898, 0.247, 0.9216], ["O", "8j", 0.0835, 0.2691, 0.6351]], "relaxed_in": "revPBE", "starting_structure": "a calculated one from the Open Quantum Materials Database"}, "notes_on_the_results": {"notes": ["Optical vibrations at Γ in cm⁻¹, each with the element that has the largest share of its kinetic energy: 38 (58% Ba), 59 (57% Ba), 75 (92% Ba), 75 (77% Ba), 76 (82% Ba), 81 (73% Ba), 98 (97% Ba), 98 (52% Ba), 99 (70% Ba), 106 (96% Ba), 107 (97% Ba), 112 (44% Ba), 120 (69% O), 124 (43% Ba), 129 (77% Cu), 131 (41% Ba), 133 (78% O), 141 (54% Cu), 152 (95% O), 158 (69% O), 173 (97% O), 179 (51% Cu), 180 (72% Te), 210 (77% O), 224 (95% O), 239 (52% O), 242 (94% O), 244 (53% Cu), 251 (60% Cu), 280 (91% O), 284 (89% O), 296 (61% O), 312 (83% O), 318 (85% O), 330 (71% O), 346 (99% O), 351 (99% O), 355 (67% O), 361 (100% O), 362 (78% O), 367 (72% O), 372 (99% O), 399 (99% O), 409 (83% O), 438 (95% O), 484 (97% O), 498 (95% O), 510 (100% O), 522 (99% O), 533 (88% O), 540 (85% O), 540 (100% O), 554 (95% O), 599 (89% O), 610 (100% O), 617 (85% O), 622 (99% O). In a polar crystal these are the transverse frequencies.", "Each element's frequency in cm⁻¹, if one of its atoms moved in every primitive cell, all in step, with the other atoms held, as a root mean square over sites and directions: Ba 96, Cu 203, Te 274 and O 392. The root mean square of all the frequencies at Γ, with the three acoustic ones as zero, is 325 cm⁻¹."]}, "run_times": {"this_calculation": ["Our DFT code, revPBE DFPT Γ-point phonons with their ground state (40 atoms, 45 k-points, spin-polarised): 5.4 h on 16 vCPUs (AMD EPYC)."]}}